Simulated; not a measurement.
{"material": "amorphous Hf₀.₆Ho₀.₄O₁.₈ on GaN", "family": "amorphous insulators on GaN and silicon carbide", "design": {"channel": "GaN", "host": "Hf", "guest": "Ho", "share": 0.4, "nitrogen": 0}, "what": "one periodic stack of amorphous Hf₀.₆Ho₀.₄O₁.₈ and GaN(0001), with two interfaces", "formula": "Ga120Hf21Ho14H18N120O72", "method": "Quenched from the melt with the learned potential PET-MAD, and partly relaxed in r²SCAN (our DFT code) with the channel's inner planes held. The barriers use this stack's line-up, HSE06 edges for the channel, and dielectric-dependent PBE0 edges for the vibrating glass. The channel is two mirrored halves, whose backs are capped with hydrogen and face each other across a gap.", "check_against_measurements": {"summary": "Barriers for holes were compared with 18 photoemission values from three groups, mostly of simple oxides on GaN. A change of insulator within one group's values was 0.63 eV off, against 1.03 eV for predicting no change, but among the metal oxides alone it was hardly better than predicting no change. Barriers for electrons failed the same check (1.6 eV off, no better than no change), and oxynitrides, the interface's own dipole and the other properties are unchecked.", "properties": {"barrier for holes": {"bar": "missed, with an error in a change of 0.63 eV, where 0.5 was allowed and predicting no change gives 1.03", "least_change_taken_as_resolved": "0.65 eV"}}, "failed": {"barrier for electrons": "an error in a change of 1.63 eV, against a bar of 0.50 and 1.60 for predicting no change"}}, "known_limit": "Against 12 measured cases on GaN and SiC, ten of this method's conduction edges were within about 0.8 eV, as often high as low. MgO's was about 3 eV too low, and that of an oxide of Al and Ti 1.5 eV too high. So a change in the barrier for electrons between insulators was no better than predicting none. Where our DFT code holds a lanthanide's 4f shell in the core, it uses pslibrary's PAW files with an added f projector. That projector was set by agreement with VASP, so a repeat in VASP isn't wholly independent.", "caveats": ["The learned potential treated Ho as Y. DFT has Ho with its 4f shell in the core, so the edges leave out any 4f levels.", "By our own rule, a cell is partly crystallised if its cations' strongest Bragg peak is over half a perfect crystal's. Glassy ones have 0.15 to 0.4 of it, and some lie between.", "The hybrid's gaps of these glasses can miss those of real films by about 2 eV either way. Silica's is 9.9 eV against a measured 8.9 (Afanas'ev and Stesmans, 2000), and MgO's barriers on GaN are 2.3 eV for holes and 0.1 for electrons, against a measured 1.2 and 2.8 (Supardan and colleagues, 2019)."], "against_photoemission": "This very pair wasn't compared. In the check's HfO₂ on GaN, the barrier for holes is 0.31 eV above the median of 2 series of measurements (whose values span 1.3 eV). This design may miss by another amount.", "quench_ps": 13.8, "partly_crystallised": false, "strongest_bragg_peak_of_the_cations": 0.33, "barriers_ev": {"electrons": 1.754, "holes": 1.082}, "r2scan_gap_at_one_k_point_ev": 2.374, "largest_force_left_ev_angstrom": 0.076, "structure_from_learned_potential": {"lattice_angstrom": [[9.567, 5.524, 0.0], [-9.567, 5.524, 0.0], [0.0, 0.0, 44.855]], "sites_fractional": [["Ga", 0.9918, 0.4951, 0.6282], ["Ga", 0.1753, 0.8355, 0.6279], ["Ga", 0.0004, 0.9989, 0.6256], ["Ga", 0.1666, 0.3337, 0.6255], ["Ga", 0.335, 0.6638, 0.6266], ["Ga", 0.3343, 0.1642, 0.6269], ["Ga", 0.5031, 0.4986, 0.6255], ["Ga", 0.6634, 0.8298, 0.6244], ["Ga", 0.5032, 0.0052, 0.6264], ["Ga", 0.6692, 0.3302, 0.6162], ["Ga", 0.8329, 0.6701, 0.6249], ["Ga", 0.8381, 0.1642, 0.6259], ["N", 0.1641, 0.6626, 0.6137], ["N", 0.3346, 0.0006, 0.6111], ["N", 0.1682, 0.1653, 0.6116], ["N", 0.3356, 0.4968, 0.611], ["N", 0.4985, 0.8363, 0.6116], ["N", 0.4997, 0.3292, 0.6112], ["N", 0.6662, 0.6649, 0.61], ["N", 0.8337, 0.9955, 0.6108], ["N", 0.6726, 0.1653, 0.6101], ["N", 0.8322, 0.5028, 0.61], ["N", 0.0055, 0.8337, 0.6123], ["N", 0.0003, 0.3345, 0.6112], ["Ga", 0.1663, 0.6662, 0.5691], ["Ga", 0.333, 0.9998, 0.568], ["Ga", 0.1667, 0.1665, 0.5681], ["Ga", 0.3332, 0.4996, 0.5679], ["Ga", 0.4994, 0.8336, 0.5681], ["Ga", 0.4975, 0.3328, 0.5669], ["Ga", 0.6666, 0.6665, 0.5672], ["Ga", 0.8337, 0.9992, 0.5676], ["Ga", 0.6673, 0.1638, 0.5665], ["Ga", 0.8357, 0.5026, 0.5665], ["Ga", 0.0017, 0.8341, 0.5683], ["Ga", 0.0001, 0.3338, 0.5681], ["N", 0.0, 0.5, 0.5534], ["N", 0.1667, 0.8333, 0.5534], ["N", 0.0, 0.0, 0.5534], ["N", 0.1667, 0.3333, 0.5534], ["N", 0.3333, 0.6667, 0.5534], ["N", 0.3333, 0.1667, 0.5534], ["N", 0.5, 0.5, 0.5534], ["N", 0.6667, 0.8333, 0.5534], ["N", 0.5, 0.0, 0.5534], ["N", 0.6667, 0.3333, 0.5534], ["N", 0.8333, 0.6667, 0.5534], ["N", 0.8333, 0.1667, 0.5534], ["Ga", 0.0, 0.5, 0.5097], ["Ga", 0.1667, 0.8333, 0.5097], ["Ga", 0.0, 0.0, 0.5097], ["Ga", 0.1667, 0.3333, 0.5097], ["Ga", 0.3333, 0.6667, 0.5097], ["Ga", 0.3333, 0.1667, 0.5097], ["Ga", 0.5, 0.5, 0.5097], ["Ga", 0.6667, 0.8333, 0.5097], ["Ga", 0.5, 0.0, 0.5097], ["Ga", 0.6667, 0.3333, 0.5097], ["Ga", 0.8333, 0.6667, 0.5097], ["Ga", 0.8333, 0.1667, 0.5097], ["N", 0.1667, 0.6667, 0.4954], ["N", 0.3333, 1.0, 0.4954], ["N", 0.1667, 0.1667, 0.4954], ["N", 0.3333, 0.5, 0.4954], ["N", 0.5, 0.8333, 0.4954], ["N", 0.5, 0.3333, 0.4954], ["N", 0.6667, 0.6667, 0.4954], ["N", 0.8333, 1.0, 0.4954], ["N", 0.6667, 0.1667, 0.4954], ["N", 0.8333, 0.5, 0.4954], ["N", 0.0, 0.8333, 0.4954], ["N", 1.0, 0.3333, 0.4954], ["Ga", 0.1667, 0.6667, 0.4518], ["Ga", 0.3333, 1.0, 0.4518], ["Ga", 0.1667, 0.1667, 0.4518], ["Ga", 0.3333, 0.5, 0.4518], ["Ga", 0.5, 0.8333, 0.4518], ["Ga", 0.5, 0.3333, 0.4518], ["Ga", 0.6667, 0.6667, 0.4518], ["Ga", 0.8333, 1.0, 0.4518], ["Ga", 0.6667, 0.1667, 0.4518], ["Ga", 0.8333, 0.5, 0.4518], ["Ga", 0.0, 0.8333, 0.4518], ["Ga", 1.0, 0.3333, 0.4518], ["N", 0.0, 0.5, 0.4375], ["N", 0.1667, 0.8333, 0.4375], ["N", 0.0, 0.0, 0.4375], ["N", 0.1667, 0.3333, 0.4375], ["N", 0.3333, 0.6667, 0.4375], ["N", 0.3333, 0.1667, 0.4375], ["N", 0.5, 0.5, 0.4375], ["N", 0.6667, 0.8333, 0.4375], ["N", 0.5, 0.0, 0.4375], ["N", 0.6667, 0.3333, 0.4375], ["N", 0.8333, 0.6667, 0.4375], ["N", 0.8333, 0.1667, 0.4375], ["Ga", 0.0, 0.5, 0.3939], ["Ga", 0.1667, 0.8333, 0.3939], ["Ga", 0.0, 0.0, 0.3939], ["Ga", 0.1667, 0.3333, 0.3939], ["Ga", 0.3333, 0.6667, 0.3939], ["Ga", 0.3333, 0.1667, 0.3939], ["Ga", 0.5, 0.5, 0.3939], ["Ga", 0.6667, 0.8333, 0.3939], ["Ga", 0.5, 0.0, 0.3939], ["Ga", 0.6667, 0.3333, 0.3939], ["Ga", 0.8333, 0.6667, 0.3939], ["Ga", 0.8333, 0.1667, 0.3939], ["N", 0.1667, 0.6667, 0.3796], ["N", 0.3333, 1.0, 0.3796], ["N", 0.1667, 0.1667, 0.3796], ["N", 0.3333, 0.5, 0.3796], ["N", 0.5, 0.8333, 0.3796], ["N", 0.5, 0.3333, 0.3796], ["N", 0.6667, 0.6667, 0.3796], ["N", 0.8333, 1.0, 0.3796], ["N", 0.6667, 0.1667, 0.3796], ["N", 0.8333, 0.5, 0.3796], ["N", 0.0, 0.8333, 0.3796], ["N", 1.0, 0.3333, 0.3796], ["H", 0.3333, 1.0, 0.3569], ["H", 0.1667, 0.1667, 0.3569], ["H", 0.3333, 0.5, 0.3569], ["H", 0.5, 0.8333, 0.3569], ["H", 0.6667, 0.6667, 0.3569], ["H", 0.6667, 0.1667, 0.3569], ["H", 0.8333, 0.5, 0.3569], ["H", 0.0, 0.8333, 0.3569], ["H", 1.0, 0.3333, 0.3569], ["Ga", 0.9986, 0.4998, 0.9984], ["Ga", 0.1664, 0.8359, 0.9977], ["Ga", 0.0034, 0.0041, 0.0025], ["Ga", 0.1667, 0.3358, 0.0022], ["Ga", 0.331, 0.6679, 0.0014], ["Ga", 0.3326, 0.1707, 0.9993], ["Ga", 0.5001, 0.5022, 0.005], ["Ga", 0.6665, 0.8349, 0.9995], ["Ga", 0.4967, 0.0022, 0.9986], ["Ga", 0.6657, 0.3352, 0.0008], ["Ga", 0.8366, 0.6732, 0.0008], ["Ga", 0.8353, 0.169, 0.9985], ["N", 0.1631, 0.6686, 0.0134], ["N", 0.3313, 0.0009, 0.0132], ["N", 0.1694, 0.17, 0.0157], ["N", 0.333, 0.504, 0.016], ["N", 0.4995, 0.8373, 0.0138], ["N", 0.4995, 0.3325, 0.0154], ["N", 0.6706, 0.6722, 0.0151], ["N", 0.8328, 0.0017, 0.0138], ["N", 0.6654, 0.1665, 0.0127], ["N", 0.8338, 0.5037, 0.0137], ["N", 0.0026, 0.8352, 0.0145], ["N", 0.9981, 0.3357, 0.0146], ["Ga", 0.1655, 0.6669, 0.0573], ["Ga", 0.3329, 0.9997, 0.0572], ["Ga", 0.1678, 0.1673, 0.0585], ["Ga", 0.3326, 0.5005, 0.0589], ["Ga", 0.5002, 0.8343, 0.0576], ["Ga", 0.4997, 0.332, 0.0585], ["Ga", 0.6683, 0.6685, 0.0585], ["Ga", 0.833, 0.0005, 0.0576], ["Ga", 0.6666, 0.1661, 0.0572], ["Ga", 0.834, 0.5006, 0.0576], ["Ga", 0.001, 0.8333, 0.058], ["Ga", 0.9993, 0.3337, 0.0578], ["N", 0.0, 0.5, 0.0722], ["N", 0.1667, 0.8333, 0.0722], ["N", 0.0, 0.0, 0.0722], ["N", 0.1667, 0.3333, 0.0722], ["N", 0.3333, 0.6667, 0.0722], ["N", 0.3333, 0.1667, 0.0722], ["N", 0.5, 0.5, 0.0722], ["N", 0.6667, 0.8333, 0.0722], ["N", 0.5, 0.0, 0.0722], ["N", 0.6667, 0.3333, 0.0722], ["N", 0.8333, 0.6667, 0.0722], ["N", 0.8333, 0.1667, 0.0722], ["Ga", 0.0, 0.5, 0.1158], ["Ga", 0.1667, 0.8333, 0.1158], ["Ga", 0.0, 0.0, 0.1158], ["Ga", 0.1667, 0.3333, 0.1158], ["Ga", 0.3333, 0.6667, 0.1158], ["Ga", 0.3333, 0.1667, 0.1158], ["Ga", 0.5, 0.5, 0.1158], ["Ga", 0.6667, 0.8333, 0.1158], ["Ga", 0.5, 0.0, 0.1158], ["Ga", 0.6667, 0.3333, 0.1158], ["Ga", 0.8333, 0.6667, 0.1158], ["Ga", 0.8333, 0.1667, 0.1158], ["N", 0.1667, 0.6667, 0.1301], ["N", 0.3333, 1.0, 0.1301], ["N", 0.1667, 0.1667, 0.1301], ["N", 0.3333, 0.5, 0.1301], ["N", 0.5, 0.8333, 0.1301], ["N", 0.5, 0.3333, 0.1301], ["N", 0.6667, 0.6667, 0.1301], ["N", 0.8333, 1.0, 0.1301], ["N", 0.6667, 0.1667, 0.1301], ["N", 0.8333, 0.5, 0.1301], ["N", 0.0, 0.8333, 0.1301], ["N", 1.0, 0.3333, 0.1301], ["Ga", 0.1667, 0.6667, 0.1737], ["Ga", 0.3333, 1.0, 0.1737], ["Ga", 0.1667, 0.1667, 0.1737], ["Ga", 0.3333, 0.5, 0.1737], ["Ga", 0.5, 0.8333, 0.1737], ["Ga", 0.5, 0.3333, 0.1737], ["Ga", 0.6667, 0.6667, 0.1737], ["Ga", 0.8333, 1.0, 0.1737], ["Ga", 0.6667, 0.1667, 0.1737], ["Ga", 0.8333, 0.5, 0.1737], ["Ga", 0.0, 0.8333, 0.1737], ["Ga", 1.0, 0.3333, 0.1737], ["N", 0.0, 0.5, 0.188], ["N", 0.1667, 0.8333, 0.188], ["N", 0.0, 0.0, 0.188], ["N", 0.1667, 0.3333, 0.188], ["N", 0.3333, 0.6667, 0.188], ["N", 0.3333, 0.1667, 0.188], ["N", 0.5, 0.5, 0.188], ["N", 0.6667, 0.8333, 0.188], ["N", 0.5, 0.0, 0.188], ["N", 0.6667, 0.3333, 0.188], ["N", 0.8333, 0.6667, 0.188], ["N", 0.8333, 0.1667, 0.188], ["Ga", 0.0, 0.5, 0.2316], ["Ga", 0.1667, 0.8333, 0.2316], ["Ga", 0.0, 0.0, 0.2316], ["Ga", 0.1667, 0.3333, 0.2316], ["Ga", 0.3333, 0.6667, 0.2316], ["Ga", 0.3333, 0.1667, 0.2316], ["Ga", 0.5, 0.5, 0.2316], ["Ga", 0.6667, 0.8333, 0.2316], ["Ga", 0.5, 0.0, 0.2316], ["Ga", 0.6667, 0.3333, 0.2316], ["Ga", 0.8333, 0.6667, 0.2316], ["Ga", 0.8333, 0.1667, 0.2316], ["N", 0.1667, 0.6667, 0.2459], ["N", 0.3333, 1.0, 0.2459], ["N", 0.1667, 0.1667, 0.2459], ["N", 0.3333, 0.5, 0.2459], ["N", 0.5, 0.8333, 0.2459], ["N", 0.5, 0.3333, 0.2459], ["N", 0.6667, 0.6667, 0.2459], ["N", 0.8333, 1.0, 0.2459], ["N", 0.6667, 0.1667, 0.2459], ["N", 0.8333, 0.5, 0.2459], ["N", 0.0, 0.8333, 0.2459], ["N", 1.0, 0.3333, 0.2459], ["H", 0.3333, 1.0, 0.2686], ["H", 0.1667, 0.1667, 0.2686], ["H", 0.3333, 0.5, 0.2686], ["H", 0.5, 0.8333, 0.2686], ["H", 0.6667, 0.6667, 0.2686], ["H", 0.6667, 0.1667, 0.2686], ["H", 0.8333, 0.5, 0.2686], ["H", 0.0, 0.8333, 0.2686], ["H", 1.0, 0.3333, 0.2686], ["O", 0.1108, 0.2341, 0.8453], ["Ho", 0.794, 0.9636, 0.6957], ["Hf", 0.7549, 0.2947, 0.8146], ["Hf", 0.6311, 0.1362, 0.7409], ["O", 0.5211, 0.9771, 0.7761], ["Hf", 0.8871, 0.5775, 0.8691], ["O", 0.6772, 0.3562, 0.9593], ["O", 0.5971, 0.0896, 0.8284], ["O", 0.0492, 0.7075, 0.8435], ["O", 0.1799, 0.3374, 0.9032], ["O", 0.2351, 0.5661, 0.8537], ["O", 0.0364, 0.4613, 0.737], ["O", 0.528, 0.4884, 0.908], ["O", 0.8371, 0.1402, 0.6656], ["Ho", 0.2153, 0.4329, 0.7526], ["O", 0.3271, 0.6694, 0.9599], ["O", 0.5937, 0.5036, 0.7251], ["O", 0.1224, 0.3942, 0.7966], ["Ho", 0.01, 0.8084, 0.6945], ["Hf", 0.5642, 0.382, 0.8763], ["O", 0.92, 0.4891, 0.7961], ["O", 0.9041, 0.9461, 0.9077], ["O", 0.3438, 0.1696, 0.9586], ["O", 0.3085, 0.8568, 0.8967], ["Hf", 0.0718, 0.964, 0.7625], ["O", 0.2646, 0.0475, 0.8392], ["Hf", 0.9952, 0.862, 0.9315], ["Hf", 0.9844, 0.1978, 0.8092], ["O", 0.2984, 0.6723, 0.7758], ["O", 0.3218, 0.8421, 0.8375], ["O", 0.1743, 0.3344, 0.962], ["O", 0.1581, 0.8375, 0.9551], ["Hf", 0.3569, 0.0577, 0.9277], ["O", 0.7214, 0.3884, 0.8494], ["O", 0.0954, 0.1247, 0.787], ["O", 0.919, 0.3105, 0.838], ["Hf", 0.8812, 0.4763, 0.7517], ["Ho", 0.9506, 0.3153, 0.6968], ["O", 0.8368, 0.6894, 0.9569], ["O", 0.0024, 0.4877, 0.8935], ["O", 0.0214, 0.0052, 0.962], ["Ho", 0.7854, 0.9925, 0.8776], ["O", 0.1466, 0.3107, 0.6659], ["Hf", 0.0785, 0.3691, 0.8709], ["Hf", 0.1835, 0.883, 0.8668], ["O", 0.9937, 0.4994, 0.9569], ["O", 0.2245, 0.9335, 0.7787], ["Hf", 0.4999, 0.6366, 0.6893], ["O", 0.839, 0.6711, 0.6658], ["Hf", 0.5243, 0.3606, 0.76], ["Ho", 0.7155, 0.4739, 0.6896], ["Ho", 0.1486, 0.6565, 0.9273], ["O", 0.3589, 0.6455, 0.6656], ["Ho", 0.1462, 0.6037, 0.8112], ["Hf", 0.6549, 0.9583, 0.8079], ["Hf", 0.1607, 0.1642, 0.6898], ["O", 0.779, 0.1111, 0.7245], ["Ho", 0.6214, 0.628, 0.8232], ["O", 0.4539, 0.2114, 0.797], ["Hf", 0.4987, 0.8327, 0.9366], ["O", 0.0028, 0.9962, 0.6685], ["O", 0.1867, 0.0128, 0.7174], ["O", 0.7463, 0.6336, 0.8601], ["O", 0.4603, 0.9375, 0.7217], ["O", 0.6107, 0.7872, 0.7814], ["O", 0.7482, 0.4613, 0.9051], ["O", 0.3595, 0.3679, 0.773], ["O", 0.204, 0.8624, 0.6695], ["O", 0.6436, 0.8269, 0.9586], ["O", 0.7673, 0.3388, 0.7176], ["Hf", 0.3831, 0.012, 0.8065], ["O", 0.3638, 0.6583, 0.9077], ["O", 0.8514, 0.1823, 0.9577], ["O", 0.4658, 0.4227, 0.8434], ["O", 0.5767, 0.9054, 0.8961], ["O", 0.3721, 0.6008, 0.7253], ["O", 0.6511, 0.8042, 0.6648], ["O", 0.3289, 0.1715, 0.6688], ["O", 0.488, 0.1942, 0.7263], ["O", 0.1763, 0.9989, 0.9053], ["O", 0.6556, 0.5321, 0.7842], ["O", 0.5317, 0.495, 0.6661], ["O", 0.9155, 0.8137, 0.7822], ["Hf", 0.402, 0.76, 0.8677], ["Ho", 0.3436, 0.4755, 0.9332], ["O", 0.4762, 0.1985, 0.8975], ["O", 0.5647, 0.7945, 0.8414], ["O", 0.4738, 0.9875, 0.9549], ["O", 0.883, 0.6275, 0.7266], ["Ho", 0.7427, 0.7138, 0.7512], ["Hf", 0.37, 0.0267, 0.6954], ["Hf", 0.6675, 0.515, 0.9409], ["O", 0.9229, 0.4565, 0.6662], ["O", 0.7994, 0.1527, 0.7883], ["O", 0.8321, 0.0069, 0.8302], ["O", 0.6227, 0.7881, 0.7219], ["Hf", 0.461, 0.784, 0.7494], ["O", 0.5086, 0.064, 0.6644], ["O", 0.9184, 0.8997, 0.7264], ["O", 0.6899, 0.3061, 0.7706], ["Ho", 0.8352, 0.3332, 0.928], ["Ho", 0.2921, 0.253, 0.8176], ["Ho", 0.0204, 0.168, 0.9331], ["O", 0.8973, 0.2047, 0.8962], ["O", 0.1054, 0.2445, 0.7225], ["O", 0.0095, 0.7322, 0.8998], ["O", 0.5104, 0.5044, 0.9644]]}, "structure_after_r2scan": {"lattice_angstrom": [[9.567, 5.524, 0.0], [-9.567, 5.524, 0.0], [0.0, 0.0, 44.855]], "sites_fractional": [["Ga", 0.9904, 0.4934, 0.6283], ["Ga", 0.1739, 0.8345, 0.628], ["Ga", 0.9991, 0.9976, 0.6259], ["Ga", 0.1657, 0.3329, 0.6257], ["Ga", 0.3345, 0.6631, 0.6266], ["Ga", 0.3331, 0.1637, 0.6269], ["Ga", 0.5029, 0.4979, 0.6256], ["Ga", 0.6629, 0.8291, 0.6247], ["Ga", 0.5021, 0.0046, 0.6265], ["Ga", 0.6693, 0.3294, 0.6171], ["Ga", 0.8323, 0.669, 0.6251], ["Ga", 0.8373, 0.1629, 0.6262], ["N", 0.1635, 0.6618, 0.6139], ["N", 0.3336, 0.0, 0.6112], ["N", 0.1669, 0.1643, 0.6118], ["N", 0.3352, 0.4961, 0.6112], ["N", 0.4981, 0.8356, 0.6117], ["N", 0.4995, 0.3286, 0.6114], ["N", 0.6659, 0.6645, 0.6101], ["N", 0.833, 0.9945, 0.611], ["N", 0.672, 0.1643, 0.6103], ["N", 0.8318, 0.5021, 0.6102], ["N", 0.0047, 0.8332, 0.6124], ["N", 0.9994, 0.3334, 0.6114], ["Ga", 0.1661, 0.666, 0.5692], ["Ga", 0.3329, 0.9997, 0.5681], ["Ga", 0.1664, 0.1664, 0.5682], ["Ga", 0.3332, 0.4995, 0.568], ["Ga", 0.4994, 0.8336, 0.5682], ["Ga", 0.4977, 0.3327, 0.5671], ["Ga", 0.6667, 0.6666, 0.5674], ["Ga", 0.8336, 0.9991, 0.5678], ["Ga", 0.6674, 0.1639, 0.5668], ["Ga", 0.8355, 0.5025, 0.5667], ["Ga", 0.0016, 0.8341, 0.5684], ["Ga", 0.0001, 0.3337, 0.5683], ["N", 0.0, 0.5, 0.5534], ["N", 0.1667, 0.8333, 0.5534], ["N", 0.0, 0.0, 0.5534], ["N", 0.1667, 0.3333, 0.5534], ["N", 0.3333, 0.6667, 0.5534], ["N", 0.3333, 0.1667, 0.5534], ["N", 0.5, 0.5, 0.5534], ["N", 0.6667, 0.8333, 0.5534], ["N", 0.5, 0.0, 0.5534], ["N", 0.6667, 0.3333, 0.5534], ["N", 0.8333, 0.6667, 0.5534], ["N", 0.8333, 0.1667, 0.5534], ["Ga", 0.0, 0.5, 0.5097], ["Ga", 0.1667, 0.8333, 0.5097], ["Ga", 0.0, 0.0, 0.5097], ["Ga", 0.1667, 0.3333, 0.5097], ["Ga", 0.3333, 0.6667, 0.5097], ["Ga", 0.3333, 0.1667, 0.5097], ["Ga", 0.5, 0.5, 0.5097], ["Ga", 0.6667, 0.8333, 0.5097], ["Ga", 0.5, 0.0, 0.5097], ["Ga", 0.6667, 0.3333, 0.5097], ["Ga", 0.8333, 0.6667, 0.5097], ["Ga", 0.8333, 0.1667, 0.5097], ["N", 0.1667, 0.6667, 0.4954], ["N", 0.3333, 1.0, 0.4954], ["N", 0.1667, 0.1667, 0.4954], ["N", 0.3333, 0.5, 0.4954], ["N", 0.5, 0.8333, 0.4954], ["N", 0.5, 0.3333, 0.4954], ["N", 0.6667, 0.6667, 0.4954], ["N", 0.8333, 1.0, 0.4954], ["N", 0.6667, 0.1667, 0.4954], ["N", 0.8333, 0.5, 0.4954], ["N", 0.0, 0.8333, 0.4954], ["N", 1.0, 0.3333, 0.4954], ["Ga", 0.1667, 0.6667, 0.4518], ["Ga", 0.3333, 1.0, 0.4518], ["Ga", 0.1667, 0.1667, 0.4518], ["Ga", 0.3333, 0.5, 0.4518], ["Ga", 0.5, 0.8333, 0.4518], ["Ga", 0.5, 0.3333, 0.4518], ["Ga", 0.6667, 0.6667, 0.4518], ["Ga", 0.8333, 1.0, 0.4518], ["Ga", 0.6667, 0.1667, 0.4518], ["Ga", 0.8333, 0.5, 0.4518], ["Ga", 0.0, 0.8333, 0.4518], ["Ga", 1.0, 0.3333, 0.4518], ["N", 0.0, 0.5, 0.4375], ["N", 0.1667, 0.8333, 0.4375], ["N", 0.0, 0.0, 0.4375], ["N", 0.1667, 0.3333, 0.4375], ["N", 0.3333, 0.6667, 0.4375], ["N", 0.3333, 0.1667, 0.4375], ["N", 0.5, 0.5, 0.4375], ["N", 0.6667, 0.8333, 0.4375], ["N", 0.5, 0.0, 0.4375], ["N", 0.6667, 0.3333, 0.4375], ["N", 0.8333, 0.6667, 0.4375], ["N", 0.8333, 0.1667, 0.4375], ["Ga", 0.0, 0.5, 0.3939], ["Ga", 0.1667, 0.8333, 0.3939], ["Ga", 0.0, 0.0, 0.3939], ["Ga", 0.1667, 0.3333, 0.3939], ["Ga", 0.3333, 0.6667, 0.3939], ["Ga", 0.3333, 0.1667, 0.3939], ["Ga", 0.5, 0.5, 0.3939], ["Ga", 0.6667, 0.8333, 0.3939], ["Ga", 0.5, 0.0, 0.3939], ["Ga", 0.6667, 0.3333, 0.3939], ["Ga", 0.8333, 0.6667, 0.3939], ["Ga", 0.8333, 0.1667, 0.3939], ["N", 0.1667, 0.6667, 0.3796], ["N", 0.3333, 1.0, 0.3796], ["N", 0.1667, 0.1667, 0.3796], ["N", 0.3333, 0.5, 0.3796], ["N", 0.5, 0.8333, 0.3796], ["N", 0.5, 0.3333, 0.3796], ["N", 0.6667, 0.6667, 0.3796], ["N", 0.8333, 1.0, 0.3796], ["N", 0.6667, 0.1667, 0.3796], ["N", 0.8333, 0.5, 0.3796], ["N", 0.0, 0.8333, 0.3796], ["N", 1.0, 0.3333, 0.3796], ["H", 0.3333, 1.0, 0.3569], ["H", 0.1667, 0.1667, 0.3569], ["H", 0.3333, 0.5, 0.3569], ["H", 0.5, 0.8333, 0.3569], ["H", 0.6667, 0.6667, 0.3569], ["H", 0.6667, 0.1667, 0.3569], ["H", 0.8333, 0.5, 0.3569], ["H", 0.0, 0.8333, 0.3569], ["H", 1.0, 0.3333, 0.3569], ["Ga", 0.9988, 0.5, 0.9982], ["Ga", 0.166, 0.8353, 0.9972], ["Ga", 0.0037, 0.0038, 0.002], ["Ga", 0.1668, 0.3353, 0.0018], ["Ga", 0.3308, 0.6675, 0.0011], ["Ga", 0.3327, 0.1698, 0.999], ["Ga", 0.4998, 0.5017, 0.0045], ["Ga", 0.6662, 0.8347, 0.9994], ["Ga", 0.4964, 0.0016, 0.9983], ["Ga", 0.666, 0.335, 0.0006], ["Ga", 0.8362, 0.6728, 0.0002], ["Ga", 0.8359, 0.1694, 0.9984], ["N", 0.1635, 0.6687, 0.0133], ["N", 0.3313, 0.0003, 0.013], ["N", 0.1696, 0.1696, 0.0154], ["N", 0.3332, 0.5038, 0.0157], ["N", 0.4994, 0.8371, 0.0137], ["N", 0.4995, 0.3321, 0.0153], ["N", 0.6704, 0.6719, 0.0149], ["N", 0.8332, 0.0016, 0.0137], ["N", 0.6654, 0.1661, 0.0126], ["N", 0.8341, 0.504, 0.0137], ["N", 0.0024, 0.8348, 0.0142], ["N", 0.9988, 0.336, 0.0146], ["Ga", 0.1655, 0.667, 0.0571], ["Ga", 0.3328, 0.9997, 0.057], ["Ga", 0.1678, 0.1673, 0.0583], ["Ga", 0.3326, 0.5005, 0.0587], ["Ga", 0.5001, 0.8343, 0.0575], ["Ga", 0.4996, 0.3319, 0.0583], ["Ga", 0.6683, 0.6684, 0.0583], ["Ga", 0.8331, 0.0005, 0.0574], ["Ga", 0.6664, 0.166, 0.0571], ["Ga", 0.834, 0.5008, 0.0574], ["Ga", 0.0008, 0.8332, 0.0577], ["Ga", 0.9995, 0.3339, 0.0577], ["N", 0.0, 0.5, 0.0722], ["N", 0.1667, 0.8333, 0.0722], ["N", 0.0, 0.0, 0.0722], ["N", 0.1667, 0.3333, 0.0722], ["N", 0.3333, 0.6667, 0.0722], ["N", 0.3333, 0.1667, 0.0722], ["N", 0.5, 0.5, 0.0722], ["N", 0.6667, 0.8333, 0.0722], ["N", 0.5, 0.0, 0.0722], ["N", 0.6667, 0.3333, 0.0722], ["N", 0.8333, 0.6667, 0.0722], ["N", 0.8333, 0.1667, 0.0722], ["Ga", 0.0, 0.5, 0.1158], ["Ga", 0.1667, 0.8333, 0.1158], ["Ga", 0.0, 0.0, 0.1158], ["Ga", 0.1667, 0.3333, 0.1158], ["Ga", 0.3333, 0.6667, 0.1158], ["Ga", 0.3333, 0.1667, 0.1158], ["Ga", 0.5, 0.5, 0.1158], ["Ga", 0.6667, 0.8333, 0.1158], ["Ga", 0.5, 0.0, 0.1158], ["Ga", 0.6667, 0.3333, 0.1158], ["Ga", 0.8333, 0.6667, 0.1158], ["Ga", 0.8333, 0.1667, 0.1158], ["N", 0.1667, 0.6667, 0.1301], ["N", 0.3333, 1.0, 0.1301], ["N", 0.1667, 0.1667, 0.1301], ["N", 0.3333, 0.5, 0.1301], ["N", 0.5, 0.8333, 0.1301], ["N", 0.5, 0.3333, 0.1301], ["N", 0.6667, 0.6667, 0.1301], ["N", 0.8333, 1.0, 0.1301], ["N", 0.6667, 0.1667, 0.1301], ["N", 0.8333, 0.5, 0.1301], ["N", 0.0, 0.8333, 0.1301], ["N", 1.0, 0.3333, 0.1301], ["Ga", 0.1667, 0.6667, 0.1737], ["Ga", 0.3333, 1.0, 0.1737], ["Ga", 0.1667, 0.1667, 0.1737], ["Ga", 0.3333, 0.5, 0.1737], ["Ga", 0.5, 0.8333, 0.1737], ["Ga", 0.5, 0.3333, 0.1737], ["Ga", 0.6667, 0.6667, 0.1737], ["Ga", 0.8333, 1.0, 0.1737], ["Ga", 0.6667, 0.1667, 0.1737], ["Ga", 0.8333, 0.5, 0.1737], ["Ga", 0.0, 0.8333, 0.1737], ["Ga", 1.0, 0.3333, 0.1737], ["N", 0.0, 0.5, 0.188], ["N", 0.1667, 0.8333, 0.188], ["N", 0.0, 0.0, 0.188], ["N", 0.1667, 0.3333, 0.188], ["N", 0.3333, 0.6667, 0.188], ["N", 0.3333, 0.1667, 0.188], ["N", 0.5, 0.5, 0.188], ["N", 0.6667, 0.8333, 0.188], ["N", 0.5, 0.0, 0.188], ["N", 0.6667, 0.3333, 0.188], ["N", 0.8333, 0.6667, 0.188], ["N", 0.8333, 0.1667, 0.188], ["Ga", 0.0, 0.5, 0.2316], ["Ga", 0.1667, 0.8333, 0.2316], ["Ga", 0.0, 0.0, 0.2316], ["Ga", 0.1667, 0.3333, 0.2316], ["Ga", 0.3333, 0.6667, 0.2316], ["Ga", 0.3333, 0.1667, 0.2316], ["Ga", 0.5, 0.5, 0.2316], ["Ga", 0.6667, 0.8333, 0.2316], ["Ga", 0.5, 0.0, 0.2316], ["Ga", 0.6667, 0.3333, 0.2316], ["Ga", 0.8333, 0.6667, 0.2316], ["Ga", 0.8333, 0.1667, 0.2316], ["N", 0.1667, 0.6667, 0.2459], ["N", 0.3333, 1.0, 0.2459], ["N", 0.1667, 0.1667, 0.2459], ["N", 0.3333, 0.5, 0.2459], ["N", 0.5, 0.8333, 0.2459], ["N", 0.5, 0.3333, 0.2459], ["N", 0.6667, 0.6667, 0.2459], ["N", 0.8333, 1.0, 0.2459], ["N", 0.6667, 0.1667, 0.2459], ["N", 0.8333, 0.5, 0.2459], ["N", 0.0, 0.8333, 0.2459], ["N", 1.0, 0.3333, 0.2459], ["H", 0.3333, 1.0, 0.2686], ["H", 0.1667, 0.1667, 0.2686], ["H", 0.3333, 0.5, 0.2686], ["H", 0.5, 0.8333, 0.2686], ["H", 0.6667, 0.6667, 0.2686], ["H", 0.6667, 0.1667, 0.2686], ["H", 0.8333, 0.5, 0.2686], ["H", 0.0, 0.8333, 0.2686], ["H", 1.0, 0.3333, 0.2686], ["O", 0.1144, 0.234, 0.8451], ["Ho", 0.7929, 0.9615, 0.6963], ["Hf", 0.7554, 0.2901, 0.8145], ["Hf", 0.6257, 0.1324, 0.7408], ["O", 0.5191, 0.9733, 0.776], ["Hf", 0.8876, 0.5729, 0.869], ["O", 0.6792, 0.3559, 0.9593], ["O", 0.5947, 0.0853, 0.828], ["O", 0.0483, 0.7026, 0.8433], ["O", 0.1785, 0.3347, 0.9036], ["O", 0.232, 0.5626, 0.8534], ["O", 0.0328, 0.4563, 0.7371], ["O", 0.5257, 0.4847, 0.9078], ["O", 0.8365, 0.1365, 0.6659], ["Ho", 0.212, 0.4305, 0.7524], ["O", 0.3254, 0.6675, 0.9597], ["O", 0.5939, 0.5026, 0.7252], ["O", 0.1195, 0.3898, 0.7963], ["Ho", 0.007, 0.8077, 0.6948], ["Hf", 0.5665, 0.3827, 0.8757], ["O", 0.9181, 0.4841, 0.7959], ["O", 0.9033, 0.9465, 0.9074], ["O", 0.3439, 0.1656, 0.9583], ["O", 0.3069, 0.8546, 0.8965], ["Hf", 0.0678, 0.9583, 0.7628], ["O", 0.2634, 0.0449, 0.8387], ["Hf", 0.9951, 0.8619, 0.9308], ["Hf", 0.9841, 0.1928, 0.8095], ["O", 0.2953, 0.6671, 0.7758], ["O", 0.3195, 0.8386, 0.8375], ["O", 0.1748, 0.3334, 0.9618], ["O", 0.1562, 0.8343, 0.9548], ["Hf", 0.3569, 0.0557, 0.9269], ["O", 0.7222, 0.3815, 0.8497], ["O", 0.095, 0.1194, 0.7874], ["O", 0.9195, 0.307, 0.8383], ["Hf", 0.8783, 0.4724, 0.7515], ["Ho", 0.9441, 0.3105, 0.697], ["O", 0.8351, 0.6876, 0.9565], ["O", 0.0028, 0.4863, 0.8939], ["O", 0.0211, 0.0048, 0.9615], ["Ho", 0.7843, 0.9949, 0.8781], ["O", 0.144, 0.3084, 0.666], ["Hf", 0.0789, 0.366, 0.8709], ["Hf", 0.1821, 0.8801, 0.8661], ["O", 0.9952, 0.5005, 0.9568], ["O", 0.2168, 0.9209, 0.7786], ["Hf", 0.4988, 0.6366, 0.6892], ["O", 0.8399, 0.6701, 0.6659], ["Hf", 0.5212, 0.3587, 0.7599], ["Ho", 0.7162, 0.4752, 0.69], ["Ho", 0.1483, 0.656, 0.9268], ["O", 0.3583, 0.6464, 0.6658], ["Ho", 0.1429, 0.5959, 0.8109], ["Hf", 0.6537, 0.9545, 0.808], ["Hf", 0.1573, 0.1621, 0.6899], ["O", 0.7741, 0.1092, 0.7241], ["Ho", 0.6176, 0.6234, 0.8231], ["O", 0.4446, 0.2019, 0.7949], ["Hf", 0.4964, 0.8297, 0.9363], ["O", 0.9994, 0.993, 0.6688], ["O", 0.1831, 0.0105, 0.7174], ["O", 0.7393, 0.6207, 0.8599], ["O", 0.4544, 0.934, 0.7218], ["O", 0.6079, 0.7831, 0.7812], ["O", 0.7489, 0.46, 0.9052], ["O", 0.357, 0.3671, 0.7728], ["O", 0.1995, 0.8613, 0.6696], ["O", 0.6417, 0.8267, 0.9586], ["O", 0.7646, 0.3371, 0.7175], ["Hf", 0.3781, 0.0054, 0.8058], ["O", 0.3604, 0.6545, 0.9075], ["O", 0.8542, 0.1847, 0.9578], ["O", 0.4663, 0.4182, 0.8424], ["O", 0.5751, 0.9005, 0.8958], ["O", 0.3705, 0.597, 0.7254], ["O", 0.6517, 0.8044, 0.665], ["O", 0.3251, 0.1695, 0.6688], ["O", 0.4857, 0.1931, 0.7259], ["O", 0.1757, 0.9966, 0.905], ["O", 0.6521, 0.5294, 0.7842], ["O", 0.5329, 0.4961, 0.6662], ["O", 0.9094, 0.8128, 0.7827], ["Hf", 0.3998, 0.7565, 0.8674], ["Ho", 0.3429, 0.4744, 0.9327], ["O", 0.4779, 0.1988, 0.8975], ["O", 0.5612, 0.7884, 0.841], ["O", 0.4727, 0.9847, 0.9547], ["O", 0.8815, 0.6257, 0.7266], ["Ho", 0.7385, 0.711, 0.7513], ["Hf", 0.3667, 0.0248, 0.6953], ["Hf", 0.666, 0.5122, 0.9405], ["O", 0.917, 0.4497, 0.666], ["O", 0.7991, 0.1477, 0.7886], ["O", 0.8302, 0.0046, 0.8311], ["O", 0.6213, 0.7874, 0.7221], ["Hf", 0.4581, 0.7803, 0.7495], ["O", 0.5063, 0.0623, 0.6645], ["O", 0.9144, 0.8954, 0.7266], ["O", 0.6868, 0.3019, 0.7707], ["Ho", 0.8389, 0.3362, 0.9281], ["Ho", 0.2917, 0.2496, 0.8169], ["Ho", 0.0192, 0.1676, 0.9331], ["O", 0.897, 0.2043, 0.8968], ["O", 0.1012, 0.2422, 0.7226], ["O", 0.008, 0.7296, 0.8996], ["O", 0.5094, 0.5026, 0.9641]]}, "definitions": "The barrier for holes is the channel's valence edge less the insulator's, and that for electrons is the insulator's conduction edge less the channel's. By our own rule, the glass's valence edge passes over one filled level for every 20 anions, which in oxides usually puts it 0.2 to 0.7 eV under the highest, and with nitrogen can put it further. Its conduction edge passes over up to as many empty levels that are spread over fewer than ten atoms.", "run_times": ["r²SCAN and HSE06 on the channel's crystal in our DFT code (4 atoms): 11 s on 16 vCPUs (Intel Xeon).", "melt, quench and vibrations of the glass with PET-MAD, 6 runs (98 atoms): 1,258 to 1,694 s each on 4 vCPUs (AMD EPYC).", "r²SCAN relaxation of the glass in our DFT code, 6 runs (98 atoms): 196 to 528 s each on 16 vCPUs (AMD EPYC, Intel Xeon).", "levels of the glass in our DFT code, once with HSE06 and twice with dielectric-dependent PBE0, 6 runs (98 atoms): 441 to 829 s each on 16 vCPUs (AMD EPYC, Intel Xeon).", "melt and quench of the insulator on the channel with PET-MAD, 10 runs (275 atoms): 1,005 to 2,086 s each on 16 vCPUs (AMD EPYC, Intel Xeon).", "r²SCAN relaxation of the stack in our DFT code, 10 runs (365 atoms): 457 to 1,437 s each on 16 vCPUs (Intel Xeon)."]}